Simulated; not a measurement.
{"formula": "V2WSe4S2", "space_group": "P3m1", "property": "electronic permittivity and Born charges", "method": {"name": "HSE06 perturbation theory, with the ions held, on the structure from r²SCAN+rVV10, in its magnetic order", "program": "dft", "known_error": "In our tests of HSE06 on 15 magnetic insulators, beside four in which it gave no value or didn't finish, the electronic permittivity was typically 6% from the measured one, and no crystal's mean error was much over 10%, except in two compounds of Eu, whose values were 20 and 51% too high, but no tested crystal was made of layers or chains."}, "notes": ["The indices and the reflectance, at normal incidence, hold well below the gap and above the vibrations, and the polarisability is by Clausius and Mossotti's relation. A single permittivity is a mean over directions, and the single index and the reflectance follow from the mean electronic permittivity. The principal indices are listed lowest first, and the birefringence is their spread.", "Tensors have x along a and y in the plane of a and b, and a Born tensor is that of the atom at its site's listed position, with a row for each direction of the field. An element's sites are numbered in the structure's order.", "The structure's stability wasn't tested in HSE06.", "The values leave out spin–orbit coupling.", "The remaining notes are on the crystal's structure and ground state.", "r²SCAN+rVV10 can choose the wrong magnetic order, or give one to a crystal that really has none."], "caution": "Some of these results are doubtful; see the notes after them.", "structure": {"cell": {"a": 3.265, "c": 19.705}, "sites": [["V", "1a", 0, 0, 0], ["V", "1b", "1/3", "2/3", 0.3293], ["W", "1a", 0, 0, 0.6506], ["Se", "1a", 0, 0, 0.2481], ["Se", "1a", 0, 0, 0.4105], ["Se", "1b", "1/3", "2/3", 0.0812], ["Se", "1b", "1/3", "2/3", 0.9188], ["S", "1b", "1/3", "2/3", 0.5729], ["S", "1b", "1/3", "2/3", 0.7283]], "relaxed_in": "r²SCAN+rVV10", "starting_structure": "a calculated one from the Alexandria database"}, "values": {"electronic_permittivity": 13.5, "refractive_index": 3.67, "principal_refractive_indices": [2.327, 4.186, 4.186], "birefringence": 1.859, "reflectance_below_the_gap": 0.327, "electronic_polarisability_Å3_per_formula_unit": 35.0, "electronic_permittivity_tensor": [[17.5, 0, 0], [0, 17.5, 0], [0, 0, 5.41]], "born_charges_e": [{"site": "V1", "mean": -0.02, "tensor": [[-0.09, 0, 0], [0, -0.09, 0], [0, 0, 0.12]]}, {"site": "V2", "mean": -0.03, "tensor": [[-0.09, 0, 0], [0, -0.09, 0], [0, 0, 0.09]]}, {"site": "W", "mean": -0.43, "tensor": [[-0.45, 0, 0], [0, -0.45, 0], [0, 0, -0.38]]}, {"site": "Se1", "mean": 0.02, "tensor": [[0.04, 0, 0], [0, 0.04, 0], [0, 0, -0.03]]}, {"site": "Se2", "mean": 0.02, "tensor": [[0.06, 0, 0], [0, 0.06, 0], [0, 0, -0.05]]}, {"site": "Se3", "mean": 0.01, "tensor": [[0.04, 0, 0], [0, 0.04, 0], [0, 0, -0.05]]}, {"site": "Se4", "mean": 0.01, "tensor": [[0.04, 0, 0], [0, 0.04, 0], [0, 0, -0.05]]}, {"site": "S1", "mean": 0.21, "tensor": [[0.22, 0, 0], [0, 0.22, 0], [0, 0, 0.2]]}, {"site": "S2", "mean": 0.2, "tensor": [[0.23, 0, 0], [0, 0.23, 0], [0, 0, 0.16]]}]}, "ground_state": {"method": "r²SCAN+rVV10", "program": "dft", "energy_above_hull_meV_per_atom": 29, "magnetic_order": "ferrimagnetic", "kind_of_order_is_decided_in_this_method": false}, "notes_on_the_results": {"notes": ["Those differ slightly, which adds to the error of any difference between the runs, and can by itself fail a check.", "The field's first k-mesh was too coarse, so HSE06's response is from a finer one.", "Where the gap without exact exchange is narrow or closed, as it is here, HSE06's electronic permittivity can be far off.", "The remaining notes are on the crystal's structure and ground state.", "The magnetic order is undecided, since the lowest states are too close to rank with confidence. Its opposed V moments are equal, as in an antiferromagnet, and it counts as ferrimagnetic only because no symmetry relates their sites.", "Calculated moments can open a gap as narrow as this crystal's in one that is really a metal, as r²SCAN's do in TaSe₂, though a real gap may also be wider."]}, "run_times": {"this_property": ["HSE06 single point (9 atoms, 98 k-points, spin-polarised): 76 s on 16 vCPUs (AMD EPYC).", "HSE06 DFPT permittivity and Born charges with their ground state (9 atoms, 98 k-points, spin-polarised): 21 min on 32 vCPUs (AMD EPYC).", "PBEsol+U single point, 6 runs (9 atoms, spin-polarised): from 6 s (36 k-points, light settings) to 34 s (288 k-points) on 4 vCPUs (AMD EPYC), summing to 83 s.", "PBEsol+U search for the lowest filling of the orbitals (9 atoms, 25 k-points, spin-polarised, light settings): 65 s on 4 vCPUs (AMD EPYC).", "PBEsol+U single point with band energies (9 atoms, 288 k-points, bands at 105 k-points, spin-polarised): 16 s on 16 vCPUs (AMD EPYC).", "PBEsol+U single point with band energies (9 atoms, 288 k-points, bands at 13 k-points, spin-polarised): 24 s on 4 vCPUs (AMD EPYC).", "HSE06 DFPT permittivity and Born charges with their ground state (9 atoms, 225 k-points, further k-points of its own for the field's response, spin-polarised): 43 min on 32 vCPUs (AMD EPYC).", "Together these used 34 vCPU-hours."]}}